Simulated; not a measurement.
{"formula": "NbMoRhPt", "space_group": "Pmmm", "property": "orbital make-up of the electronic states", "method": {"name": "r²SCAN, with Löwdin's projections of the states", "program": "our DFT code", "known_error": "In our tests on 61 crystals, our DFT code and VASP agreed within 0.05 eV on a centre and 1 point on a share nine times in ten, but another choice of orbitals often changes a share by 10 to 60% of itself, and typically moves a centre by 0.1 eV, or by 0.3 for an early metal's d and 0.7 for a metal's p."}, "notes": ["Our DFT code projects the states on free atoms' orbitals, made orthogonal by Löwdin's method, and our own script averages over energy, so counts and shares are approximate.", "A shell's centre is the mean energy of the middle 80% of its filled states, over all its element's atoms, and its marks are the means around their 10% and 90% points. Its count includes its share of the bonds, so a formally empty shell has one too.", "Energies are from the Fermi level, and states are counted down to −12 eV, or −17 for Nb 4d and Mo 4d. A shell may have gaps between its marks, so its centre is a mean and needn't be a level. Weight in a distant band can pull a mark far out, and the centre too.", "Densities of states are of both spins, and are converged to about 5%, except beside narrow peaks and in dips. Those at the Fermi level are averaged over about 0.1 eV, so beside a steep edge they take in its tail.", "The rest of the states lies in shells that aren't named, such as most elements' outer s, or in no orbital, as between the atoms. Most metals' empty p shells aren't projected on, so their neighbours' counts and shares take in part of that weight.", "These states are calculated without spin–orbit coupling, which would split Pt 5d."], "values": {"filled_shells": {"Nb 4d": {"electrons_per_atom": 4.1, "centre_eV": -2.8, "lower_mark_eV": -5.7, "upper_mark_eV": -0.6}, "Mo 4d": {"electrons_per_atom": 5.2, "centre_eV": -2.54, "lower_mark_eV": -5.5, "upper_mark_eV": -0.5}, "Rh 4d": {"electrons_per_atom": 8.2, "centre_eV": -3.07, "lower_mark_eV": -5.4, "upper_mark_eV": -1.2}, "Pt 5d": {"electrons_per_atom": 8.7, "centre_eV": -4.28, "lower_mark_eV": -5.7, "upper_mark_eV": -1.8}}, "states_at_the_fermi_level_per_eV_per_atom": 0.48, "mean_states_per_eV_per_atom_in_ranges_from_the_fermi_level": {"−1.5 to 0 eV": 0.9, "−0.3 to 0 eV": 0.56, "0 to 0.3 eV": 0.48, "0 to 1.5 eV": 0.72}, "shares_at_the_fermi_level_percent": {"Mo 4d": 39, "Nb 4d": 22, "Rh 4d": 16, "Pt 5d": 11, "the rest": 11}, "states_at_the_fermi_level_per_eV_per_atom_of_its_element": {"Nb 4d": 0.43, "Mo 4d": 0.76, "Rh 4d": 0.31, "Pt 5d": 0.21}}, "structure": {"cell": {"a": 3.906, "b": 3.919, "c": 3.999}, "sites": [["Nb", "1a", 0, 0, 0], ["Mo", "1f", 0.5, 0.5, 0], ["Rh", "1d", 0.5, 0, 0.5], ["Pt", "1g", 0, 0.5, 0.5]], "relaxed_in": "r²SCAN", "starting_structure": "a calculated one from the Alexandria database"}, "ground_state": {"method": "r²SCAN", "program": "our DFT code", "energy_above_hull_meV_per_atom": 35, "magnetic_order": "none"}, "notes_on_the_results": {"notes": ["Within 1.5 eV of the Fermi level the density of states, per eV and atom and averaged over about 0.1 eV, is highest (1.35) at the lower end of that range. Within 1.5 eV of the Fermi level it is lowest (0.47) at +0.15 eV."]}, "run_times": {"this_property": ["Our DFT code, r²SCAN single point with density of states (4 atoms, 9×9×9 k-mesh, 17×17×17 k-mesh for the density of states): 42 s on 4 vCPUs (AMD EPYC)."]}}